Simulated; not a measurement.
{"formula": "Tb2TeS2", "space_group": "Immm", "property": "refractive index and optical absorption", "method": {"name": "r²SCAN+rVV10 by independent particles, moved to HSE06's gap, without excitons, local fields, phonons or spin–orbit coupling", "program": "our DFT code", "known_error": "We have no test with 4f electrons held in the core, and in our tests on 54 other crystals with direct gaps over 1.2 eV, it missed the refractive index measured below the gap by 3% on average."}, "notes": ["If p, d or f levels of Te form a band edge, spin–orbit coupling mixes them, which can shrink the spread between polarisations. The 4f electrons of Tb are held in the core, so every transition from or to them is missing, and the real crystal can absorb light below these onsets.", "The onsets share the error of HSE06's gap. In our tests on six semiconductors with 4f electrons in the core, HSE06's gap was narrower than the measured one, mostly an edge of absorption, by 0.35 eV on average and by up to 0.6.", "Coordinates of k are in the reciprocal axes of the conventional cell.", "The remaining notes are on the crystal's structure and ground state.", "Tb is calculated as trivalent, with its 4f electrons held in the core, so their moment and levels are left out. Its PAW file is pslibrary's, regenerated with an added f projector that was set by agreement with VASP.", "The gap in r²SCAN+rVV10 is usually too narrow, but the 4f levels that are left out, above all Pr's and Tb's, can really lie inside a wide gap, and make the real one narrower still.", "With spin–orbit coupling a gap in r²SCAN+rVV10 is usually too narrow, so it needn't be nearer the real one than the gap without.", "The ground state's values with spin–orbit coupling are our DFT code's without it, plus the changes that VASP finds in r²SCAN, since our DFT code can't add it with our PAW files that hold 4f electrons in the core."], "caution": "Some of these results are doubtful; see the notes after them.", "structure": {"cell": {"a": 4.193, "b": 5.356, "c": 13.423}, "sites": [["Tb", "4i", 0, 0, 0.1665], ["Te", "2b", 0, 0.5, 0.5], ["S", "4j", 0.5, 0, 0.2976]], "relaxed_in": "r²SCAN+rVV10", "starting_structure": "a calculated one from the Materials Project"}, "values": {"refractive_index_at_long_wavelengths": 2.51, "electronic_permittivity": 6.29, "refractive_index_at_589_nm": 2.75, "refractive_index_at_589_nm_by_polarisation": {"along a": 2.95, "along b": 2.53, "along c": 2.76}, "birefringence_at_long_wavelengths": 0.271, "birefringence_at_589_nm": 0.418, "abbe_number": null, "onset_of_direct_absorption_at_1_per_μm_eV": 2.88, "onset_above_band_gap_eV": 0.38, "onset_of_direct_absorption_at_10_per_μm_eV": 2.97, "direct_absorption_at_589_nm_per_μm": 0, "efficiency_of_an_ideal_solar_cell_0.5_μm_thick_by_direct_absorption_percent": 5.1}, "ground_state": {"method": "r²SCAN+rVV10", "program": "our DFT code", "energy_above_hull_meV_per_atom": 27, "magnetic_order_without_4f_moments": "none"}, "notes_on_the_results": {"notes": ["Every transition is moved up by 0.43 eV, which makes the least direct gap 2.88 eV, as in HSE06. The band gap in HSE06 is 2.49 eV, and without phonons nothing is absorbed between the two.", "The transition across r²SCAN+rVV10's least direct gap, at a point near k = (0.33, 0.01, 1), is allowed: its Kane energy 2|p|²/m is 1.18 eV, as a mean over polarisations (0.00 along a, 0.00 along b and 3.6 along c).", "Some polarisation reaches 1 per μm at 2.88 eV, and at 3.00 eV all of them do, a spread of 0.13 eV. By axis, it is first reached at 2.94 eV along a, 3.00 eV along b and 2.88 eV along c.", "Up to 10 eV, the mean ε₂, smoothed by 0.1 eV, has peaks of 6.4 at 3.2 eV, 8.4 at 4.6 eV and 7.0 at 6.5 eV.", "The mean index rises by 0.2743 from 656 to 486 nm, for an Abbe number of 6.4, which doesn't count, since with phonons the crystal would absorb some of that light across its indirect gap.", "Sunlight (AM1.5G) offers 6.3 mA/cm² above the band gap of 2.49 eV, of which a film 500 nm thick on a mirror, with no reflection at its front, absorbs 2.5 by direct transitions. With only the radiative loss of a perfect absorber with that gap, a film's efficiency would be 5.1%. With so indirect a gap a real film also absorbs with a phonon's help, as silicon does, and could be far more efficient.", "Spin–orbit coupling, which is left out, narrows the least direct gap by an estimated 0.08 eV, and may move the onsets by as much.", "The remaining notes are on the crystal's structure and ground state.", "Another structure of this formula, one built by analogy with a form of Nd₂TeS₂, in space group P-3m1, lies 14 meV per atom below the crystal.", "The ground state's band edges weren't searched for again with spin–orbit coupling, so its gap with that may be too wide."]}, "run_times": {"this_property": ["Our DFT code, HSE06 single point with band energies (5 atoms, 72 k-points, bands at 3 k-points): 47 s on 16 vCPUs (AMD EPYC).", "Our DFT code, r²SCAN+rVV10 single point with independent-particle optics (5 atoms, 128 k-points, 63 bands, k·p interpolation between the k-points): 48 s on 4 vCPUs (Intel Xeon).", "Our DFT code, r²SCAN+rVV10 single point with independent-particle optics (5 atoms, 128 k-points, 1 k-point for the optics, 21 empty bands): 30 s on 4 vCPUs (Intel Xeon).", "Together these used 18 vCPU-minutes."]}}